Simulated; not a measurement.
{"formula": "BaLa2F8", "space_group": "C2/m", "property": "infrared spectrum", "method": {"name": "r²SCAN, from the harmonic vibrations at Γ and the Born charges", "program": "dft", "known_error": "In our tests of r²SCAN on 200 measured infrared and Raman lines of 41 crystals, half of the frequencies were within 1.6% and nine in ten within 7%, soft ones worst, but no intensity was compared with a measurement."}, "notes": ["By symmetry, the optical modes are 7Ag + 8Bg, seen in Raman spectra alone; and 6Au + 9Bu, seen in infrared spectra alone.", "Only a few kinds of bond are examined in naming a mode's motion, so it may also stretch others.", "The lines are at their harmonic, transverse frequencies. Stability away from Γ wasn't calculated. Intensities are areas, averaged over directions and for a mole of the formula as it's written. A relative one has the largest as 100, and is null where symmetry forbids the line. Brackets give the direction of the field that is absorbed. Only the main shares of the kinetic energy are given.", "The remaining notes are on the crystal's structure and ground state.", "The gap of a halide in r²SCAN is typically 25 to 35% too narrow, by our tests."], "structure": {"cell": {"a": 7.348, "b": 11.025, "c": 4.44, "beta": 101.82}, "sites": [["Ba", "2a", 0, 0, 0], ["La", "4h", 0, 0.323, 0.5], ["F", "4g", 0, 0.2447, 0], ["F", "4i", 0.377, 0, 0.2043], ["F", "8j", 0.1862, 0.1358, 0.5663]], "relaxed_in": "r²SCAN", "starting_structure": "a calculated one, made by putting other elements into a structure from the Materials Project or the Crystallography Open Database and relaxing it with the learned potential PET-OMat"}, "values": {"infrared_active_lines": 15, "strongest_line_cm-1": 241, "its_intensity_km_per_mol": 837, "total_intensity_km_per_mol": 3228, "highest_polar_longitudinal_frequency_cm-1": 462, "lines": [{"frequency_cm-1": 29, "symmetry": "Bu (⊥ b)", "relative_intensity": 10, "raman_active": false, "kinetic_energy": "Ba 74%"}, {"frequency_cm-1": 62, "symmetry": "Bg", "relative_intensity": null, "raman_active": true, "kinetic_energy": "La 84%, F 16%"}, {"frequency_cm-1": 87, "symmetry": "Bg", "relative_intensity": null, "raman_active": true, "kinetic_energy": "F 86%"}, {"frequency_cm-1": 95, "symmetry": "Bu (⊥ b)", "relative_intensity": 23, "raman_active": false, "kinetic_energy": "F 57%, Ba 40%"}, {"frequency_cm-1": 108, "symmetry": "Bu (⊥ b)", "relative_intensity": 3, "raman_active": false, "kinetic_energy": "F 45%, Ba 28%, La 27%"}, {"frequency_cm-1": 120, "symmetry": "Au (∥ b)", "relative_intensity": 14, "raman_active": false, "kinetic_energy": "Ba 72%, F 17%"}, {"frequency_cm-1": 137, "symmetry": "Ag", "relative_intensity": null, "raman_active": true, "kinetic_energy": "F 86%"}, {"frequency_cm-1": 154, "symmetry": "Bg", "relative_intensity": null, "raman_active": true, "kinetic_energy": "F 63%, La 37%"}, {"frequency_cm-1": 154, "symmetry": "Bu (⊥ b)", "relative_intensity": 26, "raman_active": false, "kinetic_energy": "F 78%"}, {"frequency_cm-1": 163, "symmetry": "Au (∥ b)", "relative_intensity": 2, "raman_active": false, "kinetic_energy": "F 99%"}, {"frequency_cm-1": 170, "symmetry": "Ag", "relative_intensity": null, "raman_active": true, "kinetic_energy": "La 64%, F 36%"}, {"frequency_cm-1": 197, "symmetry": "Bu (⊥ b)", "relative_intensity": 26, "raman_active": false, "kinetic_energy": "F 92%"}, {"frequency_cm-1": 199, "symmetry": "Bg", "relative_intensity": null, "raman_active": true, "kinetic_energy": "F 69%, La 31%"}, {"frequency_cm-1": 218, "symmetry": "Bu (⊥ b)", "relative_intensity": 32, "raman_active": false, "kinetic_energy": "F 86%", "motion": "stretches La–F"}, {"frequency_cm-1": 225, "symmetry": "Au (∥ b)", "relative_intensity": 14, "raman_active": false, "kinetic_energy": "F 85%"}, {"frequency_cm-1": 225, "symmetry": "Ag", "relative_intensity": null, "raman_active": true, "kinetic_energy": "F 91%"}, {"frequency_cm-1": 231, "symmetry": "Bg", "relative_intensity": null, "raman_active": true, "kinetic_energy": "F 85%, La 15%", "motion": "stretches La–F"}, {"frequency_cm-1": 241, "symmetry": "Au (∥ b)", "relative_intensity": 100, "raman_active": false, "kinetic_energy": "F 73%, La 27%", "motion": "stretches La–F"}, {"frequency_cm-1": 247, "symmetry": "Bg", "relative_intensity": null, "raman_active": true, "kinetic_energy": "F 90%", "motion": "stretches La–F"}, {"frequency_cm-1": 249, "symmetry": "Bu (⊥ b)", "relative_intensity": 57, "raman_active": false, "kinetic_energy": "F 83%, La 17%", "motion": "stretches La–F"}, {"frequency_cm-1": 267, "symmetry": "Ag", "relative_intensity": null, "raman_active": true, "kinetic_energy": "F 99%"}, {"frequency_cm-1": 284, "symmetry": "Bu (⊥ b)", "relative_intensity": 25, "raman_active": false, "kinetic_energy": "F 98%", "motion": "stretches La–F"}, {"frequency_cm-1": 286, "symmetry": "Bg", "relative_intensity": null, "raman_active": true, "kinetic_energy": "F 99%", "motion": "stretches La–F"}, {"frequency_cm-1": 286, "symmetry": "Au (∥ b)", "relative_intensity": 1, "raman_active": false, "kinetic_energy": "F 100%", "motion": "stretches La–F"}, {"frequency_cm-1": 294, "symmetry": "Ag", "relative_intensity": null, "raman_active": true, "kinetic_energy": "F 88%", "motion": "stretches La–F"}, {"frequency_cm-1": 317, "symmetry": "Ag", "relative_intensity": null, "raman_active": true, "kinetic_energy": "F 100%", "motion": "stretches La–F"}, {"frequency_cm-1": 356, "symmetry": "Bg", "relative_intensity": null, "raman_active": true, "kinetic_energy": "F 94%", "motion": "stretches La–F"}, {"frequency_cm-1": 356, "symmetry": "Bu (⊥ b)", "relative_intensity": 51, "raman_active": false, "kinetic_energy": "F 94%", "motion": "stretches La–F"}, {"frequency_cm-1": 366, "symmetry": "Ag", "relative_intensity": null, "raman_active": true, "kinetic_energy": "F 100%", "motion": "stretches La–F"}, {"frequency_cm-1": 414, "symmetry": "Au (∥ b)", "relative_intensity": 0, "raman_active": false, "kinetic_energy": "F 100%", "motion": "stretches La–F"}]}, "ground_state": {"method": "r²SCAN", "program": "dft", "energy_above_hull_meV_per_atom": 39, "magnetic_order": "none"}, "notes_on_the_results": {"notes": ["The Born charges, as means over directions and each element's atoms, are 2.70 for Ba, 3.97 for La and −1.33 for F. A line's dipole needn't follow from the mean Born charges, since their principal values run from −2.12 to −0.72 for F."]}, "run_times": {"this_property": ["r²SCAN DFPT Γ-point phonons, permittivity and Born charges with their ground state (11 atoms, 54 k-points, further k-points of its own for the field's response): 40 s on 4 vCPUs (Intel Xeon 6975P-C)."]}}